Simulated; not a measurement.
{"formula": "Sm3Mn4Sn4", "space_group": "Immm", "property": "orbital make-up of the electronic states", "method": {"name": "r²SCAN, with Löwdin's projections of the states", "program": "our DFT code", "known_error": "In our tests on 61 crystals, our DFT code and VASP agreed within 0.05 eV on a centre and 1 point on a share nine times in ten, but another choice of orbitals often changes a share by 10 to 60% of itself, and typically moves a centre by 0.1 eV, or by 0.3 for an early metal's d and 0.7 for a metal's p."}, "notes": ["Our DFT code projects the states on free atoms' orbitals, made orthogonal by Löwdin's method, and our own script averages over energy, so counts and shares are approximate.", "A shell's centre is the mean energy of the middle 80% of its filled states, over all its element's atoms, and its marks are the means around their 10% and 90% points. Its count includes its share of the bonds, so a formally empty shell has one too.", "Energies are from the Fermi level, and states are counted down to −12 eV, or −17 for Sm 5d, Sn 5s and Sn 5p. A shell may have gaps between its marks, so its centre is a mean and needn't be a level. Weight in a distant band can pull a mark far out, and the centre too.", "Densities of states are of both spins, and are converged to about 5%, except beside narrow peaks and in dips. Those at the Fermi level are averaged over about 0.1 eV, so beside a steep edge they take in its tail.", "The rest of the states lies in shells that aren't named, such as most elements' outer s, or in no orbital, as between the atoms. Most metals' empty p shells aren't projected on, so their neighbours' counts and shares take in part of that weight.", "The d shell of Sm is wide enough to take in part of the neighbours' states, so its weight in the filled states and at the Fermi level can be too high.", "These states are calculated without spin–orbit coupling, which would split Sn 5p.", "The remaining notes are on the crystal's structure and ground state.", "Sm is calculated as trivalent, with its 4f electrons held in the core, so their moment and levels are left out. Its PAW file is pslibrary's, regenerated with an added f projector that was set by agreement with VASP.", "The ground state's values with spin–orbit coupling are our DFT code's without it, plus the changes that VASP finds in r²SCAN, since our DFT code can't add it with our PAW files that hold 4f electrons in the core.", "r²SCAN can give a metal moments that are too large, or that the real one lacks, and can choose the wrong order.", "r²SCAN's large moments on Mn made several metals' volumes over 5% too large in our tests."], "structure": {"cell": {"a": 4.566, "b": 7.484, "c": 14.919}, "sites": [["Sm", "2a", 0, 0, 0], ["Sm", "4j", 0.5, 0, 0.3746], ["Mn", "8l", 0, 0.3122, 0.3254], ["Sn", "4h", 0, 0.1972, 0.5], ["Sn", "4i", 0, 0, 0.2179]], "relaxed_in": "r²SCAN", "starting_structure": "a calculated one from the Materials Project"}, "values": {"filled_shells": {"Sm 5d": {"electrons_per_atom": 2.3, "centre_eV": -2.18, "lower_mark_eV": -6.4, "upper_mark_eV": -0.3}, "Mn 3d": {"electrons_per_atom": 5.5, "centre_eV": -3.3, "lower_mark_eV": -4.3, "upper_mark_eV": -1.3}, "Sn 5s": {"electrons_per_atom": 1.4, "centre_eV": -7.96, "lower_mark_eV": -9.0, "upper_mark_eV": -4.7}, "Sn 5p": {"electrons_per_atom": 3.3, "centre_eV": -2.65, "lower_mark_eV": -4.8, "upper_mark_eV": -1.0}}, "states_at_the_fermi_level_per_eV_per_atom": 0.54, "mean_states_per_eV_per_atom_in_ranges_from_the_fermi_level": {"−1.5 to 0 eV": 0.53, "−0.3 to 0 eV": 0.56, "0 to 0.3 eV": 0.32, "0 to 1.5 eV": 0.82}, "shares_at_the_fermi_level_percent": {"Sm 5d": 40, "Mn 3d": 37, "Sn 5p": 10, "Sn 5s": 1, "the rest": 13}, "states_at_the_fermi_level_per_eV_per_atom_of_its_element": {"Sm 5d": 0.8, "Mn 3d": 0.54, "Sn 5s": 0.012, "Sn 5p": 0.14}}, "ground_state": {"method": "r²SCAN", "program": "our DFT code", "energy_above_hull_meV_per_atom": 0, "magnetic_order_without_4f_moments": "antiferromagnetic"}, "notes_on_the_results": {"notes": ["Within 1.5 eV of the Fermi level the density of states, per eV and atom and averaged over about 0.1 eV, is highest (1.36) at +1.15 eV. Within 1.5 eV of the Fermi level it is lowest (0.23) at +0.20 eV."]}, "run_times": {"this_property": ["Our DFT code, r²SCAN single point with density of states (11 atoms, 8×8×8 k-mesh, 15×15×15 k-mesh for the density of states, spin-polarised): 5.3 min on 16 vCPUs (AMD EPYC)."]}}